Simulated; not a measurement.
{"formula": "NiPd3S4", "space_group": "P4_2/m", "property": "Seebeck coefficient against doping and temperature", "of": {"carriers": "holes"}, "method": {"name": "Boltzmann equation at a constant relaxation time, on HSE06's bands with spin–orbit coupling", "program": "The DFT code and BoltzTraP2 26.3.1", "known_error": "In our tests on 16 doped crystals with gaps under 1 eV in r²SCAN, it missed 66 measured coefficients by 20 μV/K in the median, and nine in ten by under 70. Our tests had bands that were fitted to HSE06's levels at fewer k-points."}, "notes": ["Each mass is that of one parabolic band with as many holes and the same conductivity or Seebeck coefficient. Those are of the holes alone, and count the undoped crystal's own among them.", "The values without an axis are for grains of all orientations side by side.", "While one sign of carrier conducts, the coefficient depends on how the relaxation time changes with energy, and not on its length. The second set of values has scattering in proportion to the density of states, which in doped crystals missed measurements by more, nearly always falling short, and sometimes had the wrong sign.", "Doping only moves the Fermi level in the static crystal's bands, which is crude at 10²¹ per cm³. Phonon drag and polarons are left out, and whether the crystal can be so doped or so heated isn't calculated."], "caution": "Some of these results are doubtful; see the notes after them.", "values": {"net_doping_per_cm3": [1e+18, 1e+19, 1e+20, 1e+21], "seebeck_coefficient_microvolt_per_K": {"300 K": [508, 312, 139, 80], "600 K": [646, 449, 263, 132], "900 K": [535, 538, 346, 176]}, "seebeck_coefficient_with_scattering_by_density_of_states_microvolt_per_K": {"300 K": [452, 257, 83, -53], "600 K": [553, 356, 165, 3], "900 K": [192, 427, 238, 57]}, "seebeck_coefficient_by_axis_microvolt_per_K": {"a": {"300 K": [508, 312, 140, 88], "600 K": [651, 454, 269, 137], "900 K": [492, 541, 350, 178]}, "c": {"300 K": [507, 311, 137, 62], "600 K": [636, 438, 252, 119], "900 K": [636, 531, 338, 171]}}, "conductivity_over_relaxation_time_1e18_per_ohm_m_s": {"300 K": [0.037, 0.37, 3.4, 19], "600 K": [0.024, 0.24, 2.2, 14], "900 K": [0.017, 0.14, 1.4, 11]}, "conductivity_over_relaxation_time_by_axis_1e18_per_ohm_m_s": {"a": {"300 K": [0.037, 0.36, 3.4, 19], "600 K": [0.024, 0.24, 2.2, 15], "900 K": [0.018, 0.15, 1.4, 11]}, "c": {"300 K": [0.039, 0.39, 3.6, 17], "600 K": [0.024, 0.24, 2.2, 13], "900 K": [0.015, 0.14, 1.3, 9.7]}}, "undoped_seebeck_coefficient_microvolt_per_K": {"600 K": -294, "900 K": -344}, "undoped_seebeck_coefficient_with_scattering_by_density_of_states_microvolt_per_K": {"600 K": -619, "900 K": -547}, "undoped_seebeck_coefficient_by_axis_microvolt_per_K": {"a": {"600 K": -425, "900 K": -405}, "c": {"600 K": 269, "900 K": -61}}, "undoped_conductivity_over_relaxation_time_1e18_per_ohm_m_s": {"600 K": 0.00022, "900 K": 0.013}, "undoped_conductivity_over_relaxation_time_by_axis_1e18_per_ohm_m_s": {"a": {"600 K": 0.00027, "900 K": 0.016}, "c": {"600 K": 0.00012, "900 K": 0.007}}, "undoped_carriers_of_each_sign_per_cm3": {"600 K": 3100000000000000.0, "900 K": 2.2e+17}, "fermi_level_below_the_valence_band_top_eV": {"300 K": [-0.09, -0.03, 0.06, 0.19], "600 K": [-0.25, -0.13, -0.01, 0.14], "900 K": [-0.47, -0.29, -0.11, 0.08]}, "conductivity_mass_in_electron_masses": {"300 K": [0.75, 0.76, 0.82, 1.5], "600 K": [1.2, 1.2, 1.3, 2.0], "900 K": [2.0, 2.0, 2.1, 2.7]}, "seebeck_mass_in_electron_masses": {"300 K": [1.1, 1.1, 1.2, 2.8], "600 K": [1.6, 1.6, 1.8, 2.5], "900 K": [2.2, 2.2, 2.3, 2.6]}, "highest_power_factor_over_relaxation_time_1e10_W_per_m_K2_s": {"300 K": 12, "600 K": 25, "900 K": 33}, "doping_at_that_power_factor_per_cm3": {"300 K": 1e+21, "600 K": 1e+21, "900 K": 1e+21}, "seebeck_coefficient_at_that_power_factor_microvolt_per_K": {"300 K": 80, "600 K": 132, "900 K": 176}, "with_a_coefficient_of_at_least_100_microvolt_per_K": {"highest_power_factor_over_relaxation_time_1e10_W_per_m_K2_s": {"300 K": 6.8}, "doping_at_that_power_factor_per_cm3": {"300 K": 2e+20}, "seebeck_coefficient_at_that_power_factor_microvolt_per_K": {"300 K": 101}}, "gap_of_these_bands_eV": 1.06}, "structure": {"cell": {"a": 6.399, "c": 6.544}, "sites": [["Ni", "2c", 0, 0.5, 0], ["Pd", "2e", 0, 0, 0.25], ["Pd", "4j", 0.4586, 0.2584, 0], ["S", "8k", 0.1802, 0.3202, 0.2237]], "relaxed_in": "r²SCAN", "starting_structure": "a calculated one, made by putting other elements into a structure from the Materials Project or the Crystallography Open Database and relaxing it with the learned potential PET-OMat"}, "ground_state": {"method": "r²SCAN", "program": "dft", "energy_above_hull_meV_per_atom": 0, "magnetic_order": "none"}, "notes_on_the_results": {"notes": ["HSE06's levels were calculated at every k-point. A rough fit to them, from r²SCAN's bands, served only to choose the first of those k-points.", "The bands have a gap of 1.06 eV, against a gap of 0.26 eV in r²SCAN with spin–orbit coupling.", "Within 0.3 eV of their top, the valence bands have maxima at Z (one valley, shared by 2 bands), at X (2 valleys, shared by 2 bands, 0.19 eV lower) and at Γ (one valley, 0.25 eV lower). Valleys with a barrier of under 15 meV between them count as one. Where two bands cross, the interpolation can make the crossing look like a valley.", "The sums count the calculated bands' states within 1.2 eV of the band edges, with BoltzTraP2's limit on the Fermi function's argument (fd._FD_XMAX) set to 60. For the second set, our script finds the mean squared velocity at each energy in bins of 0.005 meV, on up to eight randomly shifted k-meshes.", "BoltzTraP2 interpolated the bands from 114 k-points that symmetry leaves distinct, and misses further points near the edges by about 3 meV. As a check, the sums were repeated with those further points in the interpolation, with other random shifts. That changes the given tables of Seebeck coefficients and conductivities by 4% or less, with a coefficient's size taken as at least 86 μV/K and at most 500.", "The undoped crystal's own electrons and holes change the coefficient by 10 μV/K or more up to 10¹⁸ per cm³ at 900 K, and the second set's often at heavier doping and lower temperature too. Those values hang on the gap, and on giving electrons and holes the same relaxation time.", "The undoped values hang on the gap, and the coefficient above all on the assumption that electrons and holes have the same relaxation time. At 600 K they hold only for a perfect crystal, since a real one's defects can outnumber so few carriers. At 300 K so few carriers cross the gap that they aren't given.", "The highest power factor is sought among the dopings of 10¹⁷ to 10²¹ per cm³ that give the coefficient the carriers' own sign, and leave the Fermi level within 0.5 eV of the gap. At 300, 600 and 900 K it is still rising at one of those limits. At 300 K its coefficient is under 100 μV/K in size, so the carriers' own conduction of heat would leave a poor thermoelectric.", "The remaining notes are on the crystal's structure and ground state.", "In r²SCAN, a gap as narrow as this crystal's is often half the real one, or less."]}, "run_times": {"this_property": ["r²SCAN+SOC single point with band energies, 7 runs (16 atoms, 96 k-points): from 17 s (bands at 6 k-points) to 71 s (bands at 41 k-points) on 16 vCPUs (Intel Xeon), summing to 4.0 min.", "Gaussian-process model of a hybrid's correction to the bands, 5 runs: 1 to 2 s each on 4 vCPUs (AMD EPYC), summing to 7 s.", "HSE06+SOC single point with band energies, 9 runs (16 atoms, 3×3×3 k-mesh, bands at 6 k-points, light settings): 43 s to 1.9 min each on 32 vCPUs, summing to 12 min.", "HSE06+SOC single point with band energies, 5 runs (16 atoms, 3×3×3 k-mesh, bands at 31 k-points, light settings): 3.0 to 10 min each on 32 vCPUs (Intel Xeon), summing to 34 min.", "BoltzTraP2, band interpolation and Boltzmann transport, 2 runs (16 atoms, 17 bands): 20 s (114 irreducible k-points) and 21 s (150 irreducible k-points) on 4 vCPUs (Intel Xeon).", "BoltzTraP2, band interpolation and search for valleys (16 atoms, 17 bands, 114 irreducible k-points): 4 s on 4 vCPUs (Intel Xeon).", "Together these used 25 vCPU-hours."]}}